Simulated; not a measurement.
{"formula": "Ba2TiO4", "space_group": "I4/mmm", "property": "effective masses", "method": {"name": "r²SCAN without spin–orbit coupling or phonons, as the bare bands' conductivity masses, averaged over each edge's carriers at 300 K", "program": "The DFT code and BoltzTraP2 26.3.1", "known_error": "In our tests against HSE06 with spin–orbit coupling, r²SCAN's mean masses were 8% off for the electrons of 12 semiconductors and 13% off for the holes of nine, which were mostly too light."}, "notes": ["A carrier's mass is the harmonic mean over directions.", "The distance to the next band is the least at one k-point, among the states within 0.1 eV of the edge.", "Values are capped at 50 mₑ. A heavier mass is only rough, and the interpolation's noise can make it far too light.", "Coordinates of k are in the reciprocal axes of the conventional cell.", "The remaining notes are on the crystal's structure and ground state.", "The gap in r²SCAN is typically 20 to 30% too narrow, by our tests."], "values": {"electron_mass_mₑ": 0.74, "electron_masses_by_direction_mₑ": {"in the ab plane": 0.49, "along c": "over 50"}, "electron_density_of_states_mass_mₑ": 2.0, "effective_density_of_conduction_states_at_300_K_per_cm3": 7.3e+19, "conduction_bottom_at": "Γ", "distance_to_the_next_conduction_band_eV": 0.83, "hole_mass_mₑ": 1.5, "hole_masses_by_direction_mₑ": {"in the ab plane": 1.9, "along c": 1.0}, "hole_density_of_states_mass_mₑ": 3.7, "effective_density_of_valence_states_at_300_K_per_cm3": 1.8e+20, "valence_top_at": "near k = (0.29, 0, 0)", "distance_to_the_next_valence_band_eV": 0.38}, "structure": {"cell": {"a": 4.006, "c": 13.346}, "sites": [["Ba", "4e", 0, 0, 0.3554], ["Ti", "2a", 0, 0, 0], ["O", "4c", 0, 0.5, 0], ["O", "4e", 0, 0, 0.1478]], "relaxed_in": "r²SCAN", "starting_structure": "a calculated one from the Alexandria database"}, "ground_state": {"method": "r²SCAN", "program": "dft", "energy_above_hull_meV_per_atom": 15, "magnetic_order": "none"}, "notes_on_the_results": {"notes": ["Electrons, whose edge lies at Γ: 0.49 mₑ in the ab plane and 3100 along c, with a harmonic mean of 0.74. Their density-of-states mass, with all bands and valleys, is 2.04 mₑ. At the edge's own wavevector, the next band lies 0.93 eV higher. Among the states within 0.1 eV of the edge, that vertical distance falls to about 0.83 eV.", "The remaining notes are on the crystal's structure and ground state.", "The crystal lies 15 meV per atom above another structure of this formula, a measured one (COD 2107242) in space group P2_1/c."]}, "run_times": {"this_property": ["r²SCAN single point with band energies, 4 runs (7 atoms, 100 k-points): from 6 s (bands at 60 k-points) to 11 s (bands at 265 k-points) on 4 vCPUs (AMD EPYC), summing to 31 s.", "r²SCAN single point with band energies, 2 runs (7 atoms, 100 k-points, bands at 320 k-points): 6 s each on 16 vCPUs (AMD EPYC).", "BoltzTraP2, band interpolation and Boltzmann transport (7 atoms, 5 bands, 532 irreducible k-points): 7 s on 4 vCPUs (AMD EPYC).", "Together these used 5.7 vCPU-minutes."]}}